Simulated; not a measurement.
{"formula": "KLi4NbO5", "space_group": "P-1", "property": "point defect", "of": {"defect": "N on O's site", "site": ["O", "2i", 0.424, 0.7125, 0.869]}, "method": {"name": "DD-RSH-CAM supercell at one k-point, with the atoms held where r²SCAN left them after a search in PBEsol, and corrected for its size", "program": "VASP 6.6.1, with our DFT code for the band gap and the permittivities, and pydefect 0.10.1 for the correction", "known_error": "Four deep acceptors' levels were 0.4 to 1.2 eV deeper than measured."}, "notes": ["The remaining notes are on the crystal's structure and ground state.", "In a wide-gap oxide of Ti, V, Nb, Ta, Mo or W, the gap in r²SCAN is typically 0 to 15% below the measured edge of absorption, by our tests."], "caution": "Some of these results are doubtful; see the notes after them.", "structure": {"cell": {"a": 5.774, "b": 5.886, "c": 8.212, "alpha": 88.22, "beta": 79.08, "gamma": 60.74}, "sites": [["K", "2i", 0.1139, 0.237, 0.0829], ["Li", "2i", 0.0952, 0.6107, 0.4159], ["Li", "2i", 0.1603, -0.0018, 0.3788], ["Li", "2i", 0.3859, 0.6637, 0.1142], ["Li", "2i", 0.4079, 0.3956, 0.602], ["Nb", "2i", 0.3558, 0.9396, 0.6988], ["O", "2i", 0.0221, 0.8158, 0.2257], ["O", "2i", 0.2408, 0.7562, 0.553], ["O", "2i", 0.2799, 0.2351, 0.4659], ["O", "2i", 0.424, 0.7125, 0.869], ["O", "2i", 0.474, 0.1649, 0.7785]], "relaxed_in": "r²SCAN", "starting_structure": "a calculated one from the Materials Project"}, "values": {"host_band_gap_eV": 7.6, "stable_charges": [3, 2, 1, 0, -1], "further_charges_may_be_stable": true, "transition_levels": [{"charges": "+3/+2", "above_valence_band_eV": 2.11, "below_conduction_band_eV": 5.49}, {"charges": "+2/+1", "above_valence_band_eV": 2.67, "below_conduction_band_eV": 4.93}, {"charges": "+1/0", "above_valence_band_eV": 2.93, "below_conduction_band_eV": 4.67}, {"charges": "0/-1", "above_valence_band_eV": 3.32, "below_conduction_band_eV": 4.28}]}, "ground_state": {"method": "r²SCAN", "program": "our DFT code", "energy_above_hull_meV_per_atom": 0, "magnetic_order": "none"}, "notes_on_the_results": {"notes": ["Charges from +3 to −1 were calculated, in a supercell of 88 atoms whose images lie 10.3 Å apart. There, at one mean-value k-point, away from Γ, VASP relaxed 20 defect structures with PBEsol, and then, with r²SCAN, the best at each charge that the defect held. A relaxation stops, often at its first step in the second functional, once it is predicted to gain under 4 meV more in the first or 8 meV in the second, and that gain is counted. One that runs out of steps may have up to 50 meV left. The size correction (after Kumagai and Oba) uses a static permittivity of 9.7 to 13.5 by axis. Of three sites it is on the one that is lowest at a charge of −1, by 0.51 and 0.52 eV in PBEsol. Its other charges were started only there, and on another site its levels may differ. Of the five sites that O has, only three were calculated.", "VASP then ran DD-RSH-CAM on five of the defect's structures and on the perfect cell, with the atoms held. Those are the states that were stable in r²SCAN or might become so, and the hybrid hasn't tested any other charge. The valence-band top is the perfect cell's highest level, moved by r²SCAN's step from its k-point to the true top, and the gap of 7.6 eV is DD-RSH-CAM's by our DFT code. DD-RSH-CAM's share of exact exchange falls from 100% at short range to 31% at long range, which is the inverse of the crystal's electronic permittivity, and is half way between at 0.3 Å. Where a band edge is made of d levels whose shell isn't full, DD-RSH-CAM's gap can be far too wide: by 1 to 3 eV in the monoxides from MnO to NiO (Liu et al., 2020, J. Phys.: Condens. Matter 32, 015502). In our tests it is 0.7 eV too wide in TiO₂, whose shell is empty, and in LiCoO₂, whose cobalt has no moment, it is 6.5 eV where HSE06 gives 4.2.", "As the Fermi level rises through the gap, the defect's charge goes from +3 to +2, then +1, then 0, then −1. (+3/+2) lies 2.11 eV above the valence-band top and 5.49 eV below the conduction-band bottom. (+2/+1) lies 2.67 eV above the valence-band top and 4.93 eV below the conduction-band bottom. (+1/0) lies 2.93 eV above the valence-band top and 4.67 eV below the conduction-band bottom. (0/−1) lies 3.32 eV above the valence-band top and 4.28 eV below the conduction-band bottom.", "Counting from the valence-band top, the study from r²SCAN's energies, in HSE06's gap of 5.6 eV, has (+3/+2) at 0.78 eV; (+2/0) at 1.38 eV; (0/−1) at 1.95 eV. That puts (+3/+2) 4.81 eV, (+2/0) 4.21 eV and (0/−1) 3.64 eV below HSE06's conduction-band bottom.", "At a charge of −1, it has 1 Nb at 1.82 Å and 2 Li at 1.95 to 2.01 Å, where O had 1 Nb at 1.86 Å and 2 Li at 1.95 to 2.01 Å. At a charge of 0, with one unpaired electron and 70% of the atoms' spin on one N, it has 1 Nb at 1.96 Å and 2 Li at 2.01 to 2.06 Å, where O had 1 Nb at 1.86 Å and 2 Li at 1.95 to 2.01 Å. At a charge of +1, with two unpaired electrons and 77% of the atoms' spin on one N, it has 3 Li at 2.07 to 2.92 Å, 1 Nb at 2.19 Å and 2 K at 2.98 Å, where O had 1 Nb at 1.86 Å, 3 Li at 1.95 to 2.97 Å and 2 K at 2.92 Å. At a charge of +2, with one unpaired electron and 64% of the atoms' spin on one N, it has 1 O at 1.39 Å, where O had 1 Nb at 1.86 Å and 2 Li at 1.95 to 2.01 Å (of which 2 Li are now 2.37 to 2.94 Å away and 1 Nb is now 2.07 Å away), and lies 1.0 Å off the site. At a charge of +3, it has 2 O at 1.48 Å and 1 Nb at 2.02 Å, where O had 1 Nb at 1.86 Å and 2 Li at 1.95 to 2.01 Å (of which 2 Li are now 2.85 to 3.91 Å away), and lies 1.7 Å off the site.", "At a charge of +3, DD-RSH-CAM leaves a force of 1.8 eV/Å, net of any in the perfect cell, on an atom, so that state might gain up to some tenths of an eV by relaxing.", "No charge more positive than +3 was calculated, though it may reach one, so a level may be missing. Each charge's spin was chosen at a k-point that splits degenerate levels, and in PBEsol unless another came close there, so a higher one may be the true one. Only the nearest neighbours are listed, so longer bonds may be left out.", "In the study in r²SCAN, the last hole at a charge of +3 is bound hardly more deeply, if at all, than one that traps itself in the perfect crystal, which gains 0.76 eV with its self-interaction avoided. So it may belong or pass to the host, and that charge may not be stable."]}, "run_times": {"this_property": ["Our DFT code, r²SCAN DFPT permittivity and Born charges with their ground state (22 atoms, 48 k-points, further k-points of its own for the field's response): 16 s on 16 vCPUs (AMD EPYC).", "Our DFT code, RPA@r²SCAN dielectric matrix at one q-point with its ground state (22 atoms, 4 k-points, 995 empty bands, 150 eV screening cutoff): 30 s on 16 vCPUs (AMD EPYC).", "Our DFT code, DD-RSH-CAM single point (22 atoms, 24 k-points): 67 s on 16 vCPUs (AMD EPYC).", "Our DFT code, DD-RSH-CAM's screened stand-in single point with band energies (22 atoms, 24 k-points, bands at 5 k-points): 1.8 min on 16 vCPUs (AMD EPYC).", "Our DFT code, r²SCAN single point (22 atoms, 48 k-points): 10 s on 4 vCPUs (AMD EPYC).", "Our DFT code, HSE06 single point with band energies (22 atoms, 24 k-points, bands at 5 k-points): 2.1 min on 16 vCPUs (AMD EPYC).", "Our DFT code, r²SCAN single point with band energies (22 atoms, 75 k-points, bands at 4 k-points): 7 s on 16 vCPUs (AMD EPYC).", "Our DFT code, r²SCAN DFPT Γ-point phonons, permittivity and Born charges with their ground state (22 atoms, 48 k-points, further k-points of its own for the field's response): 42 s on 16 vCPUs (AMD EPYC).", "pydefect, finite-size charge corrections, 26 runs: 2 to 3 s each on 4 vCPUs, summing to 60 s.", "Its runs, timed or not, include those on the perfect crystal, and the semilocal search for the defect's structures."]}}